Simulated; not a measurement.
{"formula": "BaSnOTe", "space_group": "Pnma", "property": "band gap under pressure", "method": {"name": "r²SCAN+rVV10, from cells of slightly less and more volume with the shape and atoms relaxed, at 0 K", "program": "dft", "known_error": "In our tests of r²SCAN on nine mostly stiff crystals without moments, the gap's dE/d ln V was on average 1.0 eV from the measured one and its dE/dP 7 meV per GPa, though a soft crystal's error per GPa can be many times that."}, "notes": ["The slopes leave out spin–orbit coupling, which can change them.", "The remaining notes are on the crystal's structure and ground state.", "The gap in r²SCAN+rVV10 is typically 20 to 30% too narrow, by our tests."], "caution": "Some of these results are doubtful; see the notes after them.", "values": {"gap_slope_with_pressure_meV_per_GPa": 17.2, "gap_slope_with_log_volume_eV": -0.6, "least_direct_gap_slope_with_log_volume_eV": -0.6, "hydrostatic_bulk_modulus_GPa": 34.9}, "structure": {"cell": {"a": 8.178, "b": 4.512, "c": 12.079}, "sites": [["Ba", "4c", 0.1869, 0.25, 0.0576], ["Sn", "4c", 0.0744, 0.25, 0.7468], ["O", "4c", 0.4713, 0.25, 0.6027], ["Te", "4c", 0.1472, 0.25, 0.3503]], "relaxed_in": "r²SCAN+rVV10", "starting_structure": "a calculated one from the Open Quantum Materials Database"}, "ground_state": {"method": "r²SCAN+rVV10", "program": "dft", "energy_above_hull_meV_per_atom": 44, "band_gap_eV": 1.33, "band_gap_with_spin_orbit_eV": 1.25, "magnetic_order": "none"}, "notes_on_the_results": {"notes": ["With 2% less and more volume (steps of 0.02 in ln V), and the shape and atoms relaxed, the pressure changes by +0.75 and −0.65 GPa, which is a bulk modulus of 34.9 GPa. Each 1% of volume changes a by 0.68%, b by 0.20% and c by 0.12%.", "The r²SCAN+rVV10 gap changes by +12 meV when squeezed and by −12 meV when stretched, so dE/d ln V is −0.60 eV and dE/dP is 17.2 meV per GPa.", "The gap stays direct, so the least direct gap has nearly the same slope.", "A slope of under 1 eV in the volume is within the method's error, so even its sign is unsure."]}, "run_times": {"this_property": ["r²SCAN+rVV10 relaxation in a fixed cell, 8 runs (16 atoms, 96 k-points): from 18 s (3 steps) to 29 s (5 steps) on 16 vCPUs (AMD EPYC), summing to 2.9 min.", "r²SCAN+rVV10 single point with band energies, 3 runs (16 atoms, 30 k-points): from 10 s to 11 s (both of those: bands at 28 k-points) on 16 vCPUs (AMD EPYC), summing to 31 s.", "Together these used 55 vCPU-minutes."]}}